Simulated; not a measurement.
{"formula": "MnZrF6", "space_group": "R-3", "property": "magnetic ground state among collinear orders", "method": {"name": "r²SCAN+U (U = 1.7 eV on Mn)", "program": "dft", "known_error": "On oxides and halides with a U in our tests, it told rightly whether a magnet has a net moment or is an antiferromagnet in 158 of 184, missed measured ordered moments by 0.3 μB on average, and gave an order to 10 of 11 that really have none."}, "notes": ["The moments are spins alone, and a site's is that within a sphere whose radius is about 0.4 of its atom's shortest bond.", "In our tests on five chlorides and bromides, the gap in r²SCAN with a U was up to 1.5 eV too narrow. We have tested no fluoride, whose gap may be several eV too narrow."], "caution": "Some of these results are doubtful; see the notes after them.", "values": {"magnetic_order": "antiferromagnetic", "kind_of_order_is_decided_in_this_method": true, "net_moment_μB_per_formula_unit": 0.0, "site_moments_μB": {"Mn": [4.28, -4.28]}, "list_of_orders": [{"order": "the ground state's order (spins opposed in none of the Mn–Mn pairs at 5.64 Å and all at 5.78 Å)", "energy_meV_per_magnetic_atom": -0.9}, {"order": "spins opposed in 2/3 of the Mn–Mn pairs at 5.64 Å and 1/3 at 5.78 Å", "energy_meV_per_magnetic_atom": -0.9}, {"order": "spins opposed in 2/3 of the Mn–Mn pairs at 5.64 Å and 2/3 at 5.78 Å", "energy_meV_per_magnetic_atom": -0.3}, {"order": "parallel spins", "energy_meV_per_magnetic_atom": 0}]}, "structure": {"cell": {"a": 5.638, "c": 14.337}, "sites": [["Mn", "3a", 0, 0, 0], ["Zr", "3b", 0, 0, 0.5], ["F", "18f", 0.0079, 0.4286, 0.2479]], "relaxed_in": "r²SCAN+U (U = 1.7 eV on Mn)", "starting_structure": "a guess, made by putting other elements into another crystal's structure, and relaxing or resizing it with learned potentials"}, "ground_state": {"method": "r²SCAN+U", "program": "dft", "energy_above_hull_meV_per_atom": 16}, "notes_on_the_results": {"notes": ["By their coarse meshes of k-points, the list's energies can be several meV off.", "The lowest orders that were compared lie within 1 meV per magnetic atom of each other, so in this method the crystal would order only below about 10 K, if at all, unless other pairs of spins couple more strongly.", "The crystal lies 16 meV per atom above another structure of this formula, one from our own calculations in space group C2/m.", "Spins are parallel out to 5.64 Å, and opposed in all of the Mn–Mn pairs at 5.78 Å and in all at 8.08 Å. The spins form alternating (001) layers, 4.8 Å apart.", "This is the lowest state found from four collinear starts. The list's distances and energies, per Mn, are from rougher runs with fewer k-points, on the structure relaxed from parallel spins. With the full k-points, and relaxed only where that promised a gain, this state lies 0.9 meV per Mn below parallel spins."]}}